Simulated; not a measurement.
{"property": "XPS core-level shifts at a defect", "host": "bixbyite In₂O₃", "formula": "In2O3", "space_group": "Ia-3", "defect": "Si on a site of In next to a vacancy of O", "symbol": "Si_In–v_O(+3)", "charge": 3, "series": ["Core-level shifts of Si in bixbyite In₂O₃", "Core-level shifts of the host's atoms around a guest on a site of In next to a vacancy of O in bixbyite In₂O₃"], "method": "Every value is calculated by DFT, and not measured, in the plane-wave PAW program VASP 6.6.1. The cell has 160 sites, on a lattice from r²SCAN in our DFT code, with one mean-value k-point, a cutoff of 410 eV and the PAW files In_d, O and Si_GW. The start is the lowest state of this charge in an earlier search of many sites, shapes and spins, in r²SCAN and HSE06. Its relaxation is in the meta-GGA r²SCAN, as a closed shell. That state's bonds, charges and core levels are used to choose at most three atoms, within 5.5 Å of the defect. On that structure, r²SCAN, the screened hybrid HSE06 and the GGA PBEsol give each one's binding energy as the difference of two total energies (ΔSCF), without and with a whole core hole. Its electron leaves the cell, the valence electrons relax, and the atoms and the other core electrons are held. The hole has no spin, and there is no spin–orbit coupling. Such an energy holds a constant of the PAW file, so only its shift is given, from a reference in the same supercell. Our own code aligns each cell with the perfect one by its far atoms' core levels, and takes out the potential of a charged defect's images, as Kumagai and Oba's point charges (Phys. Rev. B 89, 195205) in the crystal's calculated static permittivity. Bader charges are from critic2, with the smooth valence density summed in the whole density's basins, so they can differ from all-electron ones. The warm-ups start from neutral atoms' density, which in a charged cell draws a harmless warning from VASP's mixer (BRMIX).", "definitions": "A positive shift is to a higher binding energy. It's that between two peaks of one sample, with one Fermi level, in the limit of few defects. A defect that moves the Fermi level also moves all the peaks together, which isn't counted. A charged defect's own potential is counted, with no screening by free carriers or by a nearby defect of the other sign. The initial-state part is from the Kohn–Sham core level in the ground state, and the screening part is the rest, which is negative where the electrons screen the hole better than at the reference. The final state is the one that an SCF with a closed shell reached, and there are no satellites, widths or intensities. Few atoms lie beside a dilute defect, so a shift doesn't show that its peak could be seen. A small v is a vacancy.", "lab_check": "This method missed its lab check, whose mark was a mean miss of 25%. On 36 shifts of a host's atom with one or two known bonds changed, r²SCAN's mean miss was 0.63 eV, or 56% of the measured shifts' mean size (59% in HSE06 and 52% in PBEsol). Of the 34 that were measured at 0.3 eV or more, it gave 33 the right sign and 1 almost no shift, but it gave the smaller shift of Si–H in silicon the wrong sign. All are lines of O, C, Si, Ge or As, so no metal's line was checked, and none was measured at a lone defect in a bulk crystal. They are of the same bond at a surface, at an interface or in a film, where its strain, screening and charge differ. Our shift was too large in 13 of the 14 where our defect was charged (mostly O–H), and too small in 15 of the 22 where it was neutral. On 6 shifts between two forms of a guest, mostly in heavily doped or implanted samples, r²SCAN's mean miss was 2.55 eV (89%), with every sign right. Most of that miss is from two shifts in SiO₂ between forms of opposite charge, which it made about 2.5 times too large.", "known_error": "In our tests in r²SCAN, a cell about twice as large moved 35 shifts at 16 charged defects by a mean 0.02 eV (1.5% of their mean size) and at most 0.08, and 12 shifts at 6 neutral ones by a mean 0.04 eV (6%) and at most 0.15, at a deep defect in silicon. A cutoff of 600 eV with harder PAW files for the light elements moved 20 shifts by a mean 0.01 eV (0.7%). Like atoms' core levels in the perfect cells differ by up to 0.04 eV, and mostly by under 0.01, so a shift of under 0.1 eV means little. Searching 61 defects again, with three times the random moves, found a lower state at 7 of their 183 stable charges (4%).", "notes": ["In our tests on a few gas molecules, the frozen core of this PAW file for Si made Si 2p shifts about 10% larger than all-electron ΔSCF's in PySCF with bonds to F or Cl, and about 20% with bonds to O."], "lines": [{"line": "Si 2p", "atom": "Si1", "which": "the defect's own Si", "neighbours_in_r²SCAN": "4 O at 1.66 to 1.69 Å", "Bader_charge_in_r²SCAN_e": 3.17, "against": "the line of Si_In(+1) in the same crystal", "shift_eV": {"r²SCAN": 0.15, "HSE06": 0.14, "PBEsol": 0.12}, "agreement_between_methods": "The three methods agree on the sign. They span 0.03 eV, or 22% of their mean size.", "parts_in_r²SCAN_eV": {"initial_state": -0.17, "screening": 0.32}, "alignment_and_images_included_in_r²SCAN_eV": 0.52, "reference_sites_in_r²SCAN": [{"neighbours": "6 O at 1.86 Å", "Bader_charge_e": 3.18}]}, {"line": "O 1s", "atom": "O3", "which": "the O whose bonds the defect changes most, or one of several such, which is on or near a site of its own, 1.7 Å from the nearest part of the defect", "neighbours_in_r²SCAN": "1 Si at 1.66 Å and 3 In at 2.38 to 2.43 Å", "Bader_charge_in_r²SCAN_e": -1.5, "against": "the line of O in the perfect crystal", "shift_eV": {"r²SCAN": 1.72, "HSE06": 1.71, "PBEsol": 1.58}, "agreement_between_methods": "The three methods agree on the sign. They span 0.14 eV, or 8% of their mean size.", "parts_in_r²SCAN_eV": {"initial_state": 1.26, "screening": 0.46}, "alignment_and_images_included_in_r²SCAN_eV": 0.72, "reference_sites_in_r²SCAN": [{"neighbours": "4 In at 2.13 to 2.23 Å", "Bader_charge_e": -1.29}]}, {"line": "In 3d", "atom": "In7", "which": "the In whose bonds the defect changes most, or one of several such, which is on or near a site of its own, 2.3 Å from the nearest part of the defect", "neighbours_in_r²SCAN": "5 O at 2.10 to 2.25 Å", "Bader_charge_in_r²SCAN_e": 1.87, "against": "the line of In on the same kind of site in the perfect crystal", "shift_eV": {"r²SCAN": 1.56, "HSE06": 1.63, "PBEsol": 1.49}, "shift_from_the_mean_line_of_all_its_sites_eV": {"r²SCAN": 1.53, "HSE06": 1.59, "PBEsol": 1.46}, "agreement_between_methods": "The three methods agree on the sign. They span 0.14 eV, or 9% of their mean size.", "parts_in_r²SCAN_eV": {"initial_state": 1.62, "screening": -0.06}, "alignment_and_images_included_in_r²SCAN_eV": 0.72, "reference_sites_in_r²SCAN": [{"is_this_atom's": true, "share": 0.25, "neighbours": "6 O at 2.18 Å", "Bader_charge_e": 1.94, "shift_from_the_mean_eV": -0.04}, {"share": 0.75, "neighbours": "6 O at 2.13 to 2.23 Å", "Bader_charge_e": 1.93, "shift_from_the_mean_eV": 0.01}]}], "structure_in_r²SCAN": {"shape": "One Si lies 0.32 Å from a 6-fold site of In, with 4 O at 1.66 to 1.69 Å. A 4-fold site of O is empty, 2.32 Å from the Si. Of the host's other atoms, these have drawn apart: In–O from 2.18 to 2.84 Å. The site of In that holds Si is of kind 2 of 2, which has 6 O at 2.13 to 2.23 Å in the perfect crystal.", "largest_force_eV_per_Å": 0.02, "triplet_above_the_closed_shell_at_this_structure_and_k_point_eV": 2.16, "nearest_and_most_shifted_atoms": {"columns": "atom, x, y and z (Å from the defect's middle), Bader charge (e), and initial-state shift (eV; In 3d, O 1s and Si 2p) from its own site in the perfect crystal, or for one of the defect's own atoms from its reference", "rows": ["Si1 0.755 -0.700 0.530 +3.17 -0.17", "O2 -0.105 0.451 1.355 -1.49 +1.31", "O3 1.802 -1.536 1.512 -1.50 +1.26", "O4 -0.114 -1.617 -0.583 -1.48 +1.45", "O5 1.790 0.200 -0.463 -1.46 +1.55", "In6 -1.747 1.819 1.075 +1.88 +1.42", "In7 -1.732 -0.835 -1.936 +1.87 +1.62", "In8 0.993 1.558 -2.028 +1.88 +1.39", "O9 -0.828 -2.213 1.979 -1.25 +0.48", "O10 -0.344 0.244 -3.105 -1.26 +1.48", "O11 -2.556 2.761 -0.570 -1.28 +1.11", "O12 -3.007 0.240 1.780 -1.26 +1.18", "O13 -2.994 -1.667 -0.456 -1.26 +1.17", "O14 -3.102 0.571 -2.820 -1.27 +0.91", "O15 -0.272 2.998 -2.847 -1.27 +0.98", "In16 0.740 -2.922 3.203 +1.94 +0.70"]}, "references": {"Si_In(+1)": "One Si lies on a 6-fold site of In, with 6 O at 1.86 Å. The site of In that holds Si is of kind 1 of 2, which has 6 O at 2.18 Å in the perfect crystal."}, "primitive_cell_Å": ["5.0785 5.0785 5.0785", "5.0785 -5.0785 -5.0785", "-5.0785 5.0785 -5.0785"], "supercell_matrix": [[-1, 1, 0], [-1, -1, -2], [-1, -2, -1]], "nearest_image_Å": 14.4}, "run_times": ["r²SCAN relaxation in VASP, with core levels and a triplet's single point, 2 runs (159 to 160 atoms): 1,347 to 2,111 s each on 16 vCPUs (AMD EPYC).", "r²SCAN relaxation of the perfect cell in VASP, with core levels and Bader charges (160 atoms): 545 s on 16 vCPUs (AMD EPYC).", "r²SCAN single point in VASP, and its Bader charges in critic2, 3 runs (159 to 160 atoms): 360 to 965 s each on 16 vCPUs (AMD EPYC).", "r²SCAN single points without a core hole and with each, in VASP, from a semilocal warm-up, 4 runs (159 to 160 atoms): 712 to 3,904 s each on 16 vCPUs (AMD EPYC, Intel Xeon).", "HSE06 single point without a core hole, in VASP, from a semilocal warm-up, 3 runs (159 to 160 atoms): 1,614 to 2,853 s each on 16 vCPUs (AMD EPYC, Intel Xeon).", "HSE06 single point with a core hole, in VASP, from a semilocal warm-up, 7 runs (159 to 160 atoms): 1,408 to 2,932 s each on 16 vCPUs (AMD EPYC, Intel Xeon).", "PBEsol single points without a core hole and with each, in VASP, from a semilocal warm-up, 4 runs (159 to 160 atoms): 420 to 1,126 s each on 16 vCPUs (AMD EPYC).", "PBEsol single point without a core hole, in VASP, from a semilocal warm-up (160 atoms): 215 s on 16 vCPUs (AMD EPYC)."]}